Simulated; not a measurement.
{"formula": "LiBiCdF6", "space_group": "P-31c", "property": "effective masses", "method": {"name": "r²SCAN without spin–orbit coupling or phonons, as the bare bands' conductivity masses, averaged over each edge's carriers at 300 K", "program": "The DFT code and BoltzTraP2 26.3.1", "known_error": "Without spin–orbit coupling, masses in compounds of Tl, Pb, Bi, Po or At can be far off, and in our tests on two lead chalcogenides were about four times the measured ones or more."}, "notes": ["A carrier's mass is the harmonic mean over directions.", "The distance to the next band is the least at one k-point, among the states within 0.1 eV of the edge.", "Spin–orbit coupling on its heavy atoms can change the masses markedly.", "Coordinates of k are in the reciprocal axes of the conventional cell.", "The remaining notes are on the crystal's structure and ground state.", "Without spin–orbit coupling, the gap in r²SCAN of a compound of Pb, Bi or Po can be far wider than the real one, as it is in PbTe and Bi₂Te₃.", "With spin–orbit coupling a gap in r²SCAN is usually too narrow, so it needn't be nearer the real one than the gap without."], "values": {"electron_mass_mₑ": 0.76, "electron_masses_by_direction_mₑ": {"in the ab plane": 0.7, "along c": 0.9}, "electron_density_of_states_mass_mₑ": 0.74, "effective_density_of_conduction_states_at_300_K_per_cm3": 1.6e+19, "conduction_bottom_at": "Γ", "distance_to_the_next_conduction_band_eV": 0.79, "hole_mass_mₑ": 1.5, "hole_masses_by_direction_mₑ": {"in the ab plane": 1.7, "along c": 1.2}, "hole_density_of_states_mass_mₑ": 2.3, "effective_density_of_valence_states_at_300_K_per_cm3": 8.8e+19, "valence_top_at": "near k = (0.34, 0.33, 0.46)", "distance_to_the_next_valence_band_eV": 0.43}, "structure": {"cell": {"a": 5.427, "c": 9.961}, "sites": [["Li", "2c", "1/3", "2/3", 0.25], ["Bi", "2b", 0, 0, 0], ["Cd", "2d", "2/3", "1/3", 0.25], ["F", "12i", 0.0255, 0.3533, 0.1338]], "relaxed_in": "r²SCAN", "starting_structure": "a calculated one from the Alexandria database"}, "ground_state": {"method": "r²SCAN", "program": "dft", "energy_above_hull_meV_per_atom": 58, "magnetic_order": "none"}, "run_times": {"this_property": ["r²SCAN single point with band energies, 2 runs (18 atoms, 48 k-points): 8 s (bands at 1 k-point) and 16 s (bands at 40 k-points) on 4 vCPUs (Intel Xeon).", "r²SCAN single point with band energies, 4 runs (18 atoms, 48 k-points): from 15 s (bands at 73 k-points) to 29 s (bands at 320 k-points) on 16 vCPUs, summing to 87 s.", "BoltzTraP2, band interpolation and Boltzmann transport (18 atoms, 4 bands, 305 irreducible k-points): 5 s on 4 vCPUs (AMD EPYC).", "Together these used 25 vCPU-minutes."]}}